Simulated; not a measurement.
{"formula": "Tl2Zn(SO4)2·6H2O", "space_group": "P2_1/c", "property": "spin–orbit splittings at the band edges", "method": {"name": "r²SCAN with spin–orbit coupling", "program": "dft", "known_error": "In our tests on 11 semiconductors with no atom heavier than tellurium, r²SCAN's split-off energies were typically 5% under the measured ones (in Carrier and Wei, arXiv:cond-mat/0403409), while its gaps are usually too narrow, and its spin splittings have had only one test against measurement (Sakano et al., arXiv:1205.3005)."}, "notes": ["The bands, and so the gap, were made self-consistent with spin–orbit coupling, with no atom moved.", "The crystal has an inversion, which with time reversal keeps every level twofold, so no band's spins are split.", "Coordinates of k are in the reciprocal axes of the conventional cell.", "The remaining notes are on the crystal's structure and ground state.", "The gap in r²SCAN is typically 20 to 30% too narrow, by our tests.", "With spin–orbit coupling a gap in r²SCAN is usually too narrow, so it needn't be nearer the real one than the gap without."], "caution": "The crystal's structure or ground state is in some doubt; see the notes after the results.", "structure": {"cell": {"a": 6.227, "b": 12.331, "c": 9.133, "beta": 105.96}, "sites": [["Tl", "4e", 0.3492, 0.1498, 0.6334], ["Zn", "2a", 0, 0, 0], ["H", "4e", 0.0048, 0.6886, 0.6472], ["H", "4e", 0.0711, 0.5982, 0.7729], ["H", "4e", 0.0917, 0.1253, 0.2483], ["H", "4e", 0.3209, 0.0925, 0.216], ["H", "4e", 0.3219, 0.6441, 0.5254], ["H", "4e", 0.3392, 0.5585, 0.4036], ["S", "4e", 0.2661, 0.6345, 0.0929], ["O", "4e", 0.0274, 0.1136, 0.8295], ["O", "4e", 0.0526, 0.6734, 0.1179], ["O", "4e", 0.1646, 0.1122, 0.1677], ["O", "4e", 0.2226, 0.5673, 0.9539], ["O", "4e", 0.3002, 0.5666, 0.4999], ["O", "4e", 0.3889, 0.5671, 0.225], ["O", "4e", 0.4077, 0.7289, 0.0805]], "relaxed_in": "r²SCAN", "starting_structure": "a calculated one from the Materials Project"}, "values": {"r²SCAN_gap_without_the_coupling_eV": 5.13, "r²SCAN_gap_with_the_coupling_eV": 4.84, "valence_top_at": "near k = (0.42, 0, −0.08)", "conduction_bottom_at": "zone-boundary point k = (0.5, 0, 0)", "valence_spin_splitting_meV": 0, "valence_spin_splitting_coefficient_α_eV_Å": 0, "conduction_spin_splitting_meV": 0, "conduction_spin_splitting_coefficient_α_eV_Å": 0}, "ground_state": {"method": "r²SCAN", "program": "dft", "energy_above_hull_meV_per_atom": 0, "magnetic_order": "none"}, "notes_on_the_results": {"notes": ["Without the coupling, neither edge is a threefold level that lies clear of the other bands, so no split-off energy is given.", "The remaining notes are on the crystal's structure and ground state.", "The ground state's band edges weren't searched for again with spin–orbit coupling, so its gap with that may be too wide."]}, "run_times": {"this_property": ["r²SCAN+SOC single point with band energies (62 atoms, 12 k-points, with a search for the band edges over many further k-points): 36 s on 16 vCPUs (AMD EPYC)."]}}